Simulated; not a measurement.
{"formula": "Li6NBrCl2", "space_group": "C2/m", "property": "band gap", "method": {"name": "HSE06, without phonons or spin–orbit coupling, but for the values that name the coupling", "program": "dft", "known_error": "In our tests on 150 semiconductors to which it gave 1 to 4 eV, HSE06 missed the measured gap by 0.3 eV on average, and was up to about 1 eV too narrow in ionic ones."}, "notes": ["Coordinates of k are in the reciprocal axes of the conventional cell."], "structure": {"cell": {"a": 8.037, "b": 7.915, "c": 6.495, "beta": 124.2}, "sites": [["Li", "4i", 0.1292, 0, 0.8271], ["Li", "8j", 0.16, 0.1765, 0.2269], ["N", "2a", 0, 0, 0], ["Br", "2b", 0, 0.5, 0], ["Cl", "4h", 0, 0.2251, 0.5]], "relaxed_in": "r²SCAN", "starting_structure": "a calculated one, made by putting other elements into a structure from the Materials Project or the Crystallography Open Database and relaxing it with the learned potential PET-OMat"}, "values": {"band_gap_eV": 3.64, "gap_type": "indirect, but nearly direct", "valence_top_at": "zone-boundary point k = (1, 0, −0.5)", "conduction_bottom_at": "Γ", "least_direct_gap_eV": 3.66, "least_direct_gap_at": "Γ", "band_gap_with_spin_orbit_eV": 3.64}, "ground_state": {"method": "r²SCAN", "program": "dft", "energy_above_hull_meV_per_atom": 29, "band_gap_eV": 3.03, "magnetic_order": "none"}, "notes_on_the_results": {"notes": ["Spin–orbit coupling doesn't change the gap in r²SCAN on this structure, and so is taken not to change HSE06's."]}, "run_times": {"this_property": ["HSE06 single point with band energies (10 atoms, 32 k-points, bands at 5 k-points): 9 s on 16 vCPUs (Intel Xeon).", "r²SCAN+SOC single point with band energies (10 atoms, 60 k-points, with a search for the band edges over many further k-points): 9 s on 16 vCPUs (Intel Xeon).", "Together these used 4.8 vCPU-minutes.", "Of these, the runs added for a study of the band edges with spin–orbit coupling (methods run: r²SCAN+SOC) used 2.4 vCPU-minutes.", "A calculation may also rest on runs that weren't added for it."]}}